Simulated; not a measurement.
{"formula": "Sr3GeO5", "space_group": "P4/ncc", "property": "electric field gradients and quadrupole couplings", "method": {"name": "r²SCAN", "program": "dft", "known_error": "In our tests on 74 crystals, 83 quadrupole couplings of various elements lay typically 10% from the measured ones, and within 25% four times in five, though small ones can be far off."}, "notes": ["The gradients are for atoms at rest. Vzz is the tensor's principal value of largest size. A coupling is the size of eQVzz/h, for the isotope's tabulated quadrupole moment Q (Stone, IAEA, INDC(NDS)-0833, 2021). A site's number counts its element's sites in the structure's order.", "The remaining notes are on the crystal's structure and ground state.", "The gap in r²SCAN is typically 20 to 30% too narrow, by our tests."], "caution": "The crystal's structure or ground state is in some doubt; see the notes after the results.", "values": {"sites": {"Sr1": {"Vzz_1e21_V_per_m2": -4.01, "asymmetry": 0.0, "isotope": "87Sr", "quadrupole_coupling_size_MHz": 29.6, "highest_NQR_line_MHz": 4.93}, "Sr2": {"Vzz_1e21_V_per_m2": -7.35, "asymmetry": 0.15, "isotope": "87Sr", "quadrupole_coupling_size_MHz": 54.2, "highest_NQR_line_MHz": 9.01}, "Ge": {"Vzz_1e21_V_per_m2": -3.02, "asymmetry": 0.0, "isotope": "73Ge", "quadrupole_coupling_size_MHz": 14.3, "highest_NQR_line_MHz": 2.39}, "O1": {"Vzz_1e21_V_per_m2": -0.23, "asymmetry": 0.0, "Vzz_axis": "along c (towards a neighbouring Sr)", "isotope": "17O", "quadrupole_coupling_size_MHz": 0.144, "highest_NQR_line_MHz": 0.043}, "O2": {"Vzz_1e21_V_per_m2": 7.78, "asymmetry": 0.14, "Vzz_axis": "towards a neighbouring Ge", "isotope": "17O", "quadrupole_coupling_size_MHz": 4.82, "highest_NQR_line_MHz": 1.44}}}, "structure": {"origin_choice": 2, "cell": {"a": 7.073, "c": 11.117}, "sites": [["Sr", "4c", 0.25, 0.25, -0.0114], ["Sr", "8f", 0.0559, 0.9441, 0.25], ["Ge", "4b", 0.75, 0.25, 0], ["O", "4c", 0.25, 0.25, 0.2079], ["O", "16g", 0.163, 0.5755, 0.4023]], "relaxed_in": "r²SCAN", "starting_structure": "a calculated one from the Materials Project"}, "ground_state": {"method": "r²SCAN", "program": "dft", "energy_above_hull_meV_per_atom": 6, "magnetic_order": "none"}, "notes_on_the_results": {"notes": ["By Löwdin's projections, O1's p orbital along the axis of Vzz holds 1.68 electrons, and the two across it 1.67 each on average; O2's p orbital along the axis of Vzz holds 1.54 electrons, and the two across it 1.74 each on average. These counts move charge from anions to cations, so they compare only between sites with like neighbours, and to about 0.03 electron. In our tests such counts followed large changes of a gradient, but not always those of about 10%.", "The remaining notes are on the crystal's structure and ground state.", "The crystal's relaxation moved far from the starting structure."]}, "run_times": {"this_property": ["r²SCAN single point with electric field gradients (36 atoms, 72 k-points): 11 s on 16 vCPUs (AMD EPYC).", "r²SCAN single point (36 atoms, 72 k-points): 19 s on 16 vCPUs (AMD EPYC).", "Together these used 8.0 vCPU-minutes."]}}